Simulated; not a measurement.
{"conductor": "Ru (hcp)", "grain_boundary": "asymmetric 53° boundary (12 -10 -2 3)/(-4 -6 10 13)", "guest": "O", "series": ["One O atom in each repeat of the asymmetric 53° boundary (12 -10 -2 3)/(-4 -6 10 13) of Ru (hcp)"], "method_of_the_energies": "Plane-wave PAW DFT in our DFT code, at 0 K, without vibrations or spin–orbit coupling. The periodic cell has 288 atoms, and two boundaries about 15 Å apart, which an inversion makes alike. r²SCAN relaxed its atoms (to 0.015 eV/Å, on a coarser mesh, and without the program's test for saddles) and its third vector. The energies are single points on a mesh of 16 k-points in the whole zone, in a single layer along the normal, with a Gaussian smearing of 0.15 eV extrapolated to none, and with the search for lower electronic states on. Those in PBEsol and RPBE are on r²SCAN's structures, scaled evenly to each method's own bulk volume. The plane waves fade out smoothly around 540 eV in r²SCAN, 510 eV in PBEsol and 510 eV in RPBE. The segregation energy is the cost of moving the guest to the boundary from the perfect crystal, so a negative one favours the boundary. In the perfect crystal the guest has the lowest of 3 forms that r²SCAN relaxed, in holes that a learned potential proposed or in an atom's place. That cell is fixed, and has 144 sites and 66 k-points. Any of the host's atoms that are gained or lost count at the bulk's energy. The clean boundary has the same cutoffs and k-points.", "method_of_the_resistance": "Landauer transmission at zero bias between two semi-infinite perfect crystals, from plane-wave PAW DFT in our DFT code, in r²SCAN, PBEsol and LAK (the meta-GGA of Lebeda, Aschebrock and Kümmel), all on one structure. The junction's potential comes from a slab of 432 atoms, with about 15 Å or more of each crystal, k-points that span 38 Å or more, a Gaussian smearing of 0.1 eV and no search for lower electronic states. Each crystal's potential comes from a bulk run of its own. The plane waves fade out smoothly around 540 eV in r²SCAN, 510 eV in PBEsol and 570 eV in LAK. The conductance per area, G, is averaged over the electrons' energies at 300 K, with the atoms at rest, and is summed over 42 inequivalent k-points in r²SCAN, on a fixed mesh of 10×8. With G₁ and G₂ the perfect crystals' ballistic conductances, the specific resistance is 1/G − (1/G₁ + 1/G₂)/2, a formula that takes the arriving electrons' directions to be randomised. 1 fΩ m² is 10⁻¹⁵ Ω m². The junction is one boundary of the periodic cell, cut midway to the next on each side, and not relaxed again. The program's second, refined self-consistent run was left out.", "structure_found_by": "The clean boundary is the lowest that r²SCAN relaxed after a search on learned potentials. The learned potential PET-MAD relaxed one O atom in each of 181 of the boundary's holes, which gave 161 unlike sites that lie within 4 Å of its plane and beside a disturbed atom. This series takes that potential's three lowest, and others spread evenly over its ranks. This one was number 2 from the lowest, and r²SCAN relaxed it, with no annealing. The guests repeat with the cell.", "tests": "For three lone O and C atoms at such boundaries in Ru and Cu, finer meshes at the boundary changed the segregation energy by at most 0.025 eV (2.5%). A finer sum over k-points, with 15 Å of each crystal in place of 11, changed the added resistance by at most 3% of itself. Thicker grains weren't tested with a guest. Without one, grains about 1.7 times as thick changed the resistance by 7% in MoSi2, by 4% in Cu and by under 2% in seven other conductors. On 15 ordered grain boundaries in 11 conductors, 25 Å of each crystal in the slab changed the resistance by at most 0.5%. As a second code, SIESTA with TBtrans repeated 21 of our smaller general boundaries and faults in PBEsol, on the same structures and by the same formula. Of those, 9 had guests, and all were drawn at random. Our DFT code's whole resistance differed from SIESTA's by a median 0.9%, and by at most 19%.", "lab_check": "We found no usable measurement of what a known amount of an impurity adds to a boundary's resistance. On elemental metals' clean boundaries this method missed its lab check, as in earlier studies, since real polycrystals resisted up to several times as much. These energies haven't been compared with measurements.", "geometry": {"chosen": "At random, from the boundaries with unlike planes on the two sides that fit a small periodic cell, are turned by over 15° and lie over 10° from a symmetric one. It stands for a general boundary, but isn't a draw from a real film's.", "lower grain": {"plane": "(12 -10 -2 3)", "along_x": "[-1 -4 5 -6]"}, "upper grain": {"plane": "(-4 -6 10 13)", "along_x": "[-1 -4 5 -6]"}, "disorientation_deg": 53, "that_smallest_equivalent_rotation's_axis_from_the_boundary's_normal_deg": 54, "largest_strain_of_either_grain_in_the_plane_percent": 0.12, "r²SCAN_lattice_constants_A": [2.704, 2.704, 4.262]}, "guests_per_nm2": 0.77, "segregation_energy_eV": {"r²SCAN": -2.5, "PBEsol": -2.64, "RPBE": -2.37}, "resistance": {"r²SCAN": {"specific_resistance_fOhm_m2": 0.802, "conductance_per_fOhm_m2": 0.6979, "perfect_crystal's_ballistic_conductance_per_fOhm_m2": {"lower grain": 1.47, "upper grain": 1.73}, "percent_of_channels_reflected": {"lower grain": 52.4, "upper grain": 59.5}, "percent_that_must_reflect_for_want_of_a_channel_at_the_same_wavevector_of_this_cell": {"lower grain": 0.0, "upper grain": 15.0}, "change_in_the_resistance_on_every_other_k_point_percent": 1.0}, "PBEsol": {"specific_resistance_fOhm_m2": 0.8, "conductance_per_fOhm_m2": 0.6973, "perfect_crystal's_ballistic_conductance_per_fOhm_m2": {"lower grain": 1.46, "upper grain": 1.72}, "percent_of_channels_reflected": {"lower grain": 52.2, "upper grain": 59.4}, "percent_that_must_reflect_for_want_of_a_channel_at_the_same_wavevector_of_this_cell": {"lower grain": 0.0, "upper grain": 15.0}, "change_in_the_resistance_on_every_other_k_point_percent": 0.8}, "LAK": {"specific_resistance_fOhm_m2": 0.813, "conductance_per_fOhm_m2": 0.6933, "perfect_crystal's_ballistic_conductance_per_fOhm_m2": {"lower grain": 1.47, "upper grain": 1.73}, "percent_of_channels_reflected": {"lower grain": 52.8, "upper grain": 59.9}, "percent_that_must_reflect_for_want_of_a_channel_at_the_same_wavevector_of_this_cell": {"lower grain": 0.0, "upper grain": 15.0}, "change_in_the_resistance_on_every_other_k_point_percent": 1.0}}, "its_range_across_methods_as_percent_of_their_mean": 1.5, "resistivity_that_one_such_boundary_across_a_line_every_10_nm_would_add_uOhm_cm": {"r²SCAN": 8.02, "PBEsol": 8.0, "LAK": 8.13}, "the_clean_boundary": {"r²SCAN_energy_J_m2": 2.04, "specific_resistance_fOhm_m2": {"r²SCAN": 0.787, "PBEsol": 0.787, "LAK": 0.795}}, "added_resistance": {"fOhm_m2": {"r²SCAN": 0.015, "PBEsol": 0.013, "LAK": 0.017}, "as_percent_of_the_clean": {"r²SCAN": 1.9, "PBEsol": 1.6, "LAK": 2.2}, "agreement": "Every method has the resistance rise.", "fOhm_m2_on_every_other_k_point": {"r²SCAN": 0.018, "PBEsol": 0.015, "LAK": 0.02}}, "the_boundary": {"about": "In r²SCAN, against the perfect crystal with as many atoms. An atom is disturbed if its dozen or so nearest neighbours lie, as a root mean square, over 0.26 Å from their places on either side. Those counts, the distances and the holes are of the host's atoms alone. A guest's neighbours reach to 1.25 times its shortest bond to another element, allowing for the atoms' sizes.", "guests": [{"height_over_the_boundary's_plane_A": -0.1, "neighbours_A": [["Ru", 2.0], ["Ru", 2.02], ["Ru", 2.06], ["Ru", 2.23]], "Voronoi_volume_A3": 12.2, "Bader_charge_e": -0.98}], "the_guest_in_the_bulk": {"sort": "an added atom", "neighbours_A": [["Ru", 1.88], ["Ru", 1.91], ["Ru", 1.91], ["Ru", 1.91]], "Voronoi_volume_A3": 9.9, "Bader_charge_e": -0.98}, "farthest_that_a_host_atom_moved_A": 0.21, "with_the_guests": {"repeat's_area_A2": 129.8, "excess_volume_A3_per_A2": 0.29, "disturbed_atoms_per_nm2": 33.9, "thickness_of_their_layer_A": 5.8, "change_in_pairs_within_3.24_A_per_nm2": {"Ru–Ru": -17.7}, "shortest_distances_A": {"Ru–Ru": {"here": 2.33, "in_the_bulk": 2.64}}, "roomiest_hole's_distance_to_its_atoms_A": {"here": 2.19, "in_the_bulk": 1.89}}, "clean": {"repeat's_area_A2": 129.8, "excess_volume_A3_per_A2": 0.25, "disturbed_atoms_per_nm2": 33.9, "thickness_of_their_layer_A": 5.7, "change_in_pairs_within_3.24_A_per_nm2": {"Ru–Ru": -14.6}, "shortest_distances_A": {"Ru–Ru": {"here": 2.32, "in_the_bulk": 2.64}}, "roomiest_hole's_distance_to_its_atoms_A": {"here": 2.17, "in_the_bulk": 1.89}}}, "structure": {"repeat_in_the_plane_A": [[11.129, 0.0, 0.0], [1.6223, 11.665, 0.0]], "lower_crystal": {"fills_the_heights_below_A": 0.0, "vectors_A": [[11.129, 0.0, 0.0], [1.6223, 11.665, 0.0], [-1.6306, -4.7782, 0.208]], "atoms_A": [["Ru", 2.94, 4.907, -0.087], ["Ru", 1.634, 3.527, 1.751]]}, "atoms_between_A": [["Ru", 9.811, 6.754, 0.092], ["Ru", 1.309, 0.129, 0.119], ["Ru", 8.183, 1.978, 0.272], ["Ru", 1.295, 7.014, 0.34], ["Ru", 8.172, 8.87, 0.521], ["Ru", 10.805, 2.243, 0.525], ["Ru", 6.546, 4.089, 0.68], ["Ru", 10.781, 9.12, 0.751], ["Ru", 9.161, 4.342, 0.919], ["Ru", 6.52, 10.979, 0.922], ["Ru", 4.902, 6.186, 1.134], ["Ru", 9.139, 11.233, 1.178], ["Ru", 3.268, 1.411, 1.309], ["Ru", 7.522, 6.457, 1.372], ["Ru", 5.877, 1.678, 1.569], ["Ru", 3.251, 8.322, 1.572], ["Ru", 1.655, 3.535, 1.737], ["Ru", 5.874, 8.576, 1.786], ["Ru", 1.616, 10.417, 1.961], ["Ru", 4.284, 3.761, 1.982], ["Ru", 11.126, 5.647, 2.176], ["Ru", 4.236, 10.68, 2.237], ["Ru", 9.5, 0.844, 2.342], ["Ru", 2.617, 5.906, 2.444], ["Ru", 0.992, 1.124, 2.599], ["Ru", 9.492, 7.743, 2.624], ["Ru", 7.839, 2.959, 2.779], ["Ru", 12.106, 8.013, 2.855], ["Ru", 10.482, 3.249, 3.009], ["Ru", 7.843, 9.855, 3.04], ["Ru", 6.249, 5.044, 3.215], ["Ru", 10.452, 10.122, 3.273], ["Ru", 8.861, 5.281, 3.412], ["Ru", 4.569, 0.298, 3.458], ["Ru", 7.154, 0.556, 3.617], ["Ru", 4.576, 7.188, 3.635], ["Ru", 2.96, 2.356, 3.81], ["Ru", 7.17, 7.494, 3.827], ["Ru", 2.916, 9.281, 4.074], ["Ru", 5.579, 2.622, 4.092], ["Ru", 1.345, 4.496, 4.279], ["Ru", 5.538, 9.537, 4.331], ["Ru", 12.399, 11.406, 4.383], ["Ru", 3.989, 4.775, 4.415], ["Ru", 10.857, 6.578, 4.645], ["Ru", 9.142, 1.865, 4.681], ["Ru", 3.85, 11.641, 4.76], ["Ru", 2.279, 6.861, 4.951], ["Ru", 0.651, 2.123, 5.013], ["Ru", 9.164, 8.767, 5.104], ["Ru", 11.756, 9.021, 5.341], ["Ru", 7.543, 3.855, 5.383], ["Ru", 7.463, 10.861, 5.515], ["Ru", 10.173, 4.199, 5.587], ["Ru", 8.476, 6.33, 5.637], ["Ru", 5.913, 6.061, 5.66], ["Ru", 10.018, 11.193, 5.691], ["Ru", 4.243, 1.251, 5.943], ["Ru", 4.223, 8.11, 6.054], ["Ru", 2.826, 3.341, 6.166], ["Ru", 6.913, 8.529, 6.537], ["Ru", 5.362, 3.547, 6.69], ["O", 10.576, 8.186, 6.73], ["Ru", 0.394, 0.433, 6.75], ["Ru", 4.995, 10.417, 6.795], ["Ru", 3.736, 5.581, 6.844], ["Ru", 6.776, 1.354, 6.851], ["Ru", 1.189, 5.239, 6.922], ["Ru", 9.301, 1.885, 7.053], ["Ru", 2.437, 9.657, 7.262], ["Ru", 10.089, 6.326, 7.463], ["Ru", 7.478, 6.0, 7.784], ["Ru", 11.172, 10.899, 7.818], ["Ru", 1.543, 2.44, 7.89], ["Ru", 8.495, 10.562, 7.904], ["Ru", 5.244, 7.243, 8.123], ["Ru", 10.439, 3.838, 8.202], ["Ru", 2.537, 7.187, 8.237], ["Ru", 7.761, 3.542, 8.313], ["Ru", 4.64, 0.25, 8.384], ["Ru", 11.382, 8.399, 8.574], ["Ru", 1.99, -0.013, 8.624], ["Ru", 8.725, 8.084, 8.853], ["Ru", 5.471, 4.798, 8.878], ["Ru", 2.856, 4.519, 9.009], ["Ru", 10.753, 1.188, 9.092], ["Ru", 6.513, 9.392, 9.121], ["Ru", 8.141, 0.947, 9.182], ["Ru", 3.91, 9.112, 9.419], ["Ru", 11.794, 5.802, 9.471], ["Ru", 5.874, 2.247, 9.512], ["Ru", 9.172, 5.504, 9.718], ["Ru", 1.649, 10.342, 9.828], ["Ru", 3.225, 2.012, 9.84], ["Ru", 10.13, 10.09, 10.059], ["Ru", 6.846, 6.794, 10.13], ["Ru", 0.942, 3.254, 10.256], ["Ru", 4.194, 6.554, 10.332], ["Ru", 7.825, 11.339, 10.418], ["Ru", 9.432, 2.979, 10.494], ["Ru", 1.925, 7.818, 10.68], ["Ru", 5.235, 11.1, 10.692], ["Ru", 7.162, 4.237, 10.877], ["Ru", 10.437, 7.556, 10.896], ["Ru", 1.3, 0.698, 11.109], ["Ru", 4.561, 3.962, 11.116], ["Ru", 8.147, 8.813, 11.271], ["Ru", 9.808, 0.41, 11.346], ["Ru", 2.27, 5.238, 11.506], ["Ru", 5.53, 8.561, 11.534], ["Ru", 7.497, 1.689, 11.644], ["Ru", 10.777, 4.989, 11.77], ["Ru", 3.274, 9.807, 11.89], ["Ru", 4.89, 1.437, 11.926], ["Ru", 8.485, 6.25, 12.156], ["Ru", 11.758, 9.549, 12.159], ["Ru", 2.602, 2.691, 12.324], ["Ru", 5.869, 5.981, 12.385], ["Ru", 9.46, 10.803, 12.54], ["Ru", 11.104, 2.438, 12.572], ["Ru", 3.578, 7.259, 12.76], ["Ru", 6.859, 10.554, 12.762], ["Ru", 8.821, 3.692, 12.949], ["Ru", 12.083, 6.995, 12.993], ["Ru", 2.946, 0.148, 13.154], ["Ru", 6.196, 3.442, 13.191], ["Ru", 9.792, 8.261, 13.367], ["Ru", 1.939, 11.547, 13.399], ["Ru", 3.905, 4.701, 13.59], ["Ru", 7.171, 8.004, 13.611], ["Ru", 9.138, 1.153, 13.787], ["Ru", 1.304, 4.438, 13.821], ["Ru", 4.89, 9.265, 13.992], ["Ru", 6.537, 0.898, 14.008], ["Ru", 10.133, 5.704, 14.215], ["Ru", 2.268, 9.006, 14.235], ["Ru", 4.246, 2.155, 14.393], ["Ru", 7.517, 5.446, 14.456], ["Ru", 11.107, 10.264, 14.611], ["Ru", 1.619, 1.895, 14.652], ["Ru", 5.213, 6.708, 14.832], ["Ru", 8.488, 10.005, 14.861], ["Ru", 10.463, 3.159, 15.028], ["Ru", 2.597, 6.45, 15.072]], "upper_crystal": {"fills_the_heights_above_A": 15.152, "vectors_A": [[11.129, 0.0, 0.0], [1.6223, 11.665, 0.0], [-5.8868, -3.5539, 0.2078]], "atoms_A": [["Ru", 3.911, 4.703, 13.576], ["Ru", 2.604, 6.452, 15.065]]}}, "run_times": ["relaxations of the guest in the boundary's holes, on the learned potential PET-MAD (288 atoms): 645 s on 32 vCPUs (Intel Xeon).", "r²SCAN relaxation of the boundary with its guest, in our DFT code (288 atoms): 22 s on one H200.", "r²SCAN single points of the grains' perfect crystals, in our DFT code, 2 runs (2 atoms): 6 to 27 s each on one H200.", "r²SCAN relaxation of the clean boundary, in our DFT code (286 atoms): 12 s on one H200.", "relaxations of the guest in the perfect crystal's holes, on the learned potential PET-MAD (145 atoms): 95 s on 16 vCPUs (Intel Xeon).", "r²SCAN relaxation of the guest in the perfect crystal, in our DFT code, 3 runs (144 to 145 atoms): 184 to 344 s each on 16 vCPUs (AMD EPYC).", "r²SCAN single point of the perfect supercell, in our DFT code (144 atoms): 56 s on 16 vCPUs (AMD EPYC).", "r²SCAN single point of the guest in the perfect crystal, in our DFT code (145 atoms): 90 s on one H200.", "r²SCAN single point of the perfect supercell, in our DFT code (144 atoms): 72 s on one H200.", "PBEsol relaxation of the bulk, in our DFT code (2 atoms): 8 s on 16 vCPUs (AMD EPYC).", "PBEsol single point of the guest in the perfect crystal, in our DFT code (145 atoms): 56 s on one H200.", "PBEsol single point of the perfect supercell, in our DFT code (144 atoms): 40 s on one H200.", "RPBE relaxation of the bulk, in our DFT code (2 atoms): 9 s on 16 vCPUs (AMD EPYC).", "RPBE single point of the guest in the perfect crystal, in our DFT code (145 atoms): 57 s on one H200.", "RPBE single point of the perfect supercell, in our DFT code (144 atoms): 44 s on one H200.", "r²SCAN single point of the bicrystal with its guests, in our DFT code (288 atoms): 114 s on one H200.", "PBEsol single point of the bicrystal with its guests, in our DFT code (288 atoms): 61 s on one H200.", "PBEsol single points of the grains' perfect crystals, in our DFT code (2 atoms): 13 s on one H200.", "RPBE single point of the bicrystal with its guests, in our DFT code (288 atoms): 60 s on one H200.", "RPBE single points of the grains' perfect crystals, in our DFT code (2 atoms): 12 s on one H200.", "r²SCAN single point of the bicrystal, in our DFT code (286 atoms): 119 s on one H200.", "PBEsol single point of the bicrystal, in our DFT code (286 atoms): 53 s on one H200.", "RPBE single point of the bicrystal, in our DFT code (286 atoms): 68 s on one H200.", "r²SCAN transmission in our DFT code, 2 runs (431 to 432 atoms): 468 to 482 s each on one H200.", "PBEsol transmission in our DFT code, 2 runs (431 to 432 atoms): 419 to 438 s each on one H200.", "LAK transmission in our DFT code, 2 runs (431 to 432 atoms): 505 to 513 s each on one H200.", "r²SCAN relaxation of the boundary with its guests taken out again, in our DFT code (286 atoms): 28 s on one H200."]}